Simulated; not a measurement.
{"formula": "CeTh4O10", "space_group": "R-3m", "property": "relaxed structure and formation energy", "method": {"name": "r²SCAN", "program": "our DFT code", "known_error": "On oxides and halides in our tests, it missed measured formation enthalpies by 0.07 eV per atom and volumes by 1% on average. Its competing phases and elements may have used any of our builds. Put on one zero, their energies agreed within 0.13 meV per atom in nine of ten, but about one magnetic run in fifty ended in another state."}, "notes": ["A learned potential took the relaxation's first steps, and DFT finished it. No distortion of lower symmetry was looked for, except any that an order of spins or orbitals brings, so the crystal may be unstable against one.", "The values with spin–orbit coupling rest on a further run, with no atom moved. All the others leave it out. In our tests on ThN and ThTe, the coupling raised the formation energy by 0.01 eV per atom in our DFT code, but by 0.06 and 0.03 in VASP.", "The hull is built from a list of measured and predicted phases of these elements, in the same method. Most of those were relaxed by a learned potential and then loosely by DFT, which in a few left the potential's cell as it was.", "In our tests the cohesive energies of Th to Cm missed by up to 1 eV per atom.", "A label such as Th1 counts that element's sites, in the structure's order.", "The formation energy is relative to fcc Ce, fcc Th and O₂ molecules.", "Thorium has no stable isotope, so this crystal is radioactive.", "The gap in r²SCAN is typically 20 to 30% too narrow, by our tests.", "With spin–orbit coupling a gap in r²SCAN is usually too narrow, so it needn't be nearer the real one than the gap without."], "values": {"formation_energy_eV_per_atom": -4.094, "energy_above_hull_meV_per_atom": 5, "cohesive_energy_eV_per_atom": 7.84, "band_gap_eV": 2.21, "gap_is_direct": false, "least_direct_gap_eV": 2.25, "density_g_per_cm3": 9.44, "volume_Å3_per_atom": 14.41, "magnetic_order": "none", "formation_energy_with_spin_orbit_eV_per_atom": -4.094, "band_gap_with_spin_orbit_eV": 2.07, "least_direct_gap_with_spin_orbit_eV": 2.13, "dimensions_of_bonding": 3, "is_polar": false, "nearest_neighbours_Å": {"Ce–O": 2.34, "Th–O": 2.4}, "neighbours": {"Ce": "8 O (2 at 2.34 and 6 at 2.40 Å) [CeO₈ cube]", "Th1 and Th2": "8 O at 2.40 to 2.44 Å [ThO₈ cube]", "O1": "1 Ce at 2.34 Å and 3 Th at 2.42 Å", "O2, O3 and O5": "4 Th at 2.42 to 2.44 Å", "O4": "1 Th at 2.40 Å and 3 Ce at 2.40 Å"}, "shortest_distances_of_other_pairs_Å": {"Ce–Th": 3.89, "Ce–Ce": 3.94, "Th–Th": 3.94}, "lowest_mixture_of_other_formulas": [{"formula": "ThO2", "space_group": "Fm-3m", "share_of_atoms": 0.8, "formation_energy_eV_per_atom": -4.194, "structure_is_from": "the Materials Project"}, {"formula": "CeO2", "space_group": "Fm-3m", "share_of_atoms": 0.2, "formation_energy_eV_per_atom": -3.718, "structure_is_from": "the Materials Project"}], "energy_above_that_mixture_meV_per_atom": 5}, "structure": {"cell": {"a": 3.943, "c": 48.167}, "sites": [["Ce", "3a", 0, 0, 0], ["Th", "6c", 0, 0, 0.2004], ["Th", "6c", 0, 0, 0.3988], ["O", "6c", 0, 0, 0.0486], ["O", "6c", 0, 0, 0.1499], ["O", "6c", 0, 0, 0.251], ["O", "6c", 0, 0, 0.349], ["O", "6c", 0, 0, 0.4494]], "relaxed_in": "r²SCAN", "before_relaxation": {"source": "a calculated one from the Alexandria database", "space_group": "R-3m", "cell": {"a": 3.955, "c": 48.344}, "sites": [["Ce", "3a", 0, 0, 0], ["Th", "6c", 0, 0, 0.2004], ["Th", "6c", 0, 0, 0.3989], ["O", "6c", 0, 0, 0.0487], ["O", "6c", 0, 0, 0.1499], ["O", "6c", 0, 0, 0.2509], ["O", "6c", 0, 0, 0.3491], ["O", "6c", 0, 0, 0.4494]]}}, "notes_on_the_results": {"notes": ["Through its 8 O, Ce shares edges with 6 Ce and 6 Th. Through its 8 O, Th1 shares edges with 12 Th. Through its 8 O, Th2 shares edges with 3 Ce and 9 Th.", "Another structure of this formula, one built by analogy in space group I4/m, is level with the crystal, and has nearly the same volume.", "No moments survive from a start with parallel spins.", "The band gap is indirect, from a point near k = (0.26, 0, 0.53) to the zone-boundary point k = (0.5, 0, 0.5). The least direct gap lies at a point near k = (0.27, 0.27, 0). Here k is in the reciprocal axes of the conventional cell."]}, "run_times": {"relaxation_and_ground_state": ["The learned potential PET-MAD, first guess at the structure, which DFT may not use (15 atoms): 11 s on 4 vCPUs (AMD EPYC).", "Our DFT code, r²SCAN single point, 3 runs (15 atoms): from 9 s (25 k-points) to 22 s (200 k-points) on 4 vCPUs (Intel Xeon), summing to 49 s.", "Our DFT code, r²SCAN relaxation (15 atoms, 49 k-points, 5 steps): 17 s on 4 vCPUs (Intel Xeon).", "Our DFT code, r²SCAN single point with band energies, 3 runs (15 atoms, 49 k-points): from 8 s (bands at 33 k-points) to 14 s (bands at 11 k-points) on 4 vCPUs, summing to 34 s.", "Our DFT code, r²SCAN+SOC single point with band energies, 2 runs (15 atoms, 25 k-points): 8 s (bands at 10 k-points) and 22 s (with a search for the band edges over many further k-points) on 16 vCPUs.", "Together these used 15 vCPU-minutes."]}}